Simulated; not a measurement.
{"formula": "Sc2FeAl8", "space_group": "P4/mmm", "property": "magnetic ordering temperature, exchange couplings and magnons", "method": {"name": "r²SCAN linear response, with a classical Monte Carlo", "program": "The DFT code and UppASD 6.0.2"}, "notes": ["The spins are turned slightly, with all the electrons free to relax, and the energy is mapped on E = −Σ J e·e over pairs of unit vectors, so a positive J favours parallel spins.", "The Curie–Weiss temperature is much rougher than an ordering temperature, and can have the wrong sign where couplings compete.", "A coupling's neighbours are the number of such pairs that an atom of its first site has, on average.", "The remaining notes are on the crystal's structure and ground state.", "r²SCAN puts the magnetic metals Cr, Fe and Co too low in energy beside many of their compounds, so one that has been made can seem unstable, most of all where that element is among its competing phases.", "r²SCAN can give a metal moments that are too large, or that the real one lacks, and can choose the wrong order."], "caution": "Some of these results are doubtful; see the notes after them.", "values": {"neel_temperature_K": 576, "mean_field_temperature_K": 779, "curie_weiss_temperature_K": -352, "model_keeps_the_order": true, "magnon_bandwidth_meV": 393, "fastest_magnon_speed_km_per_s": 180, "mean_spins_with_what_they_induce_μB": {"Fe": 1.14}, "chief_couplings": [{"pair": "Fe–Fe", "distance_Å": 4.11, "neighbours": 4, "spins": "opposed", "J_meV": -32.6}, {"pair": "Fe–Fe", "distance_Å": 5.81, "neighbours": 4, "spins": "parallel", "J_meV": 8.2}, {"pair": "Fe–Fe", "distance_Å": 8.22, "neighbours": 4, "spins": "parallel", "J_meV": 2.9}, {"pair": "Fe–Fe", "distance_Å": 9.19, "neighbours": 8, "spins": "opposed", "J_meV": -1.4}, {"pair": "Fe–Fe", "distance_Å": 12.26, "neighbours": 8, "spins": "opposed", "J_meV": -1.3}]}, "structure": {"cell": {"a": 4.109, "c": 10.79}, "sites": [["Sc", "2g", 0, 0, 0.3099], ["Fe", "1a", 0, 0, 0], ["Al", "2e", 0, 0.5, 0.5], ["Al", "2h", 0.5, 0.5, 0.3105], ["Al", "4i", 0, 0.5, 0.1216]], "relaxed_in": "r²SCAN", "starting_structure": "a calculated one, made by putting other elements into a structure from the Materials Project or the Crystallography Open Database and relaxing it with the learned potential PET-OMat"}, "ground_state": {"method": "r²SCAN", "program": "dft", "energy_above_hull_meV_per_atom": 13, "magnetic_order": "antiferromagnetic"}, "notes_on_the_results": {"notes": ["In this calculation it is a metal.", "All of one atom's couplings add up to: Fe +201 meV. In such a sum each counts as positive where it favours this order. The model fades them out between 12 and 24 Å, and each sum is of the faded ones, though the chief couplings are given whole. In the model, parallel spins lie 146 meV per spin above this order, with the structure held.", "In the model this order is stable against every small turn, so no spiral, canting or other order lies lower.", "Moments this small change their size as they turn, which the model leaves out, so the temperatures may be wrong by a factor of two or more.", "The magnons are from linear spin-wave theory without anisotropy. The long waves' speed in the slowest direction couldn't be settled. The higher magnons would be broadened by the electrons' spin flips. The model holds these small moments at a fixed size, so its magnons may be far off.", "The response is on a k-mesh of 243 points, with a smearing of 0.1 eV.", "A metal's distant couplings converge slowly. In our test on 142 metals of up to 16 atoms, by the force theorem, a k-mesh 1.5 times as fine, with the couplings faded out by 36 Å, changed the mean-field temperature by a median 1%. It changed those stiffnesses and magnon speeds that we would give as values by a median 3%, and one in ten by over 14%, and it reversed the order's stability against small turns in 9 of the metals."]}, "run_times": {"this_property": ["r²SCAN single point (22 atoms, 75 k-points, spin-polarised, light settings): 9 s on 4 vCPUs (AMD EPYC).", "r²SCAN single point with exchange couplings (22 atoms, 243 k-points, spin-polarised): 6.6 min on 8 vCPUs (Intel Xeon).", "UppASD, classical Heisenberg Monte Carlo temperature scan with the model's ground state and spin waves (2 spins and 328 couplings per cell, supercells of some thousands of spins): 3.0 min on 2 vCPUs (Intel Xeon).", "Together these used 60 vCPU-minutes."]}}